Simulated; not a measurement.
{"formula": "Zr8Ni21", "space_group": "P-1", "property": "relaxed structure and formation energy", "method": {"name": "r²SCAN", "program": "dft", "known_error": "On alloys and other crystals with few anions or none in our tests, it missed measured formation enthalpies by 0.05 eV per atom and volumes by 1.5% on average. Its competing phases and elements may have used any of our builds. Put on one zero, their energies agreed within 0.13 meV per atom in nine of ten, but about one magnetic run in fifty ended in another state."}, "notes": ["A learned potential took the relaxation's first steps, and DFT finished it. No distortion of lower symmetry was looked for, except any that an order of spins or orbitals brings, so the crystal may be unstable against one.", "The hull is built from a list of measured and predicted phases of these elements, in the same method. Most of those were relaxed by a learned potential and then loosely by DFT, which in a few left the potential's cell as it was.", "In our tests the cohesive energies of 22 transition metals missed by 0.4 eV per atom on average, and a compound carries its elements' errors in proportion.", "The states at the Fermi level are averaged over about 0.1 eV.", "A label such as Zr1 counts that element's sites, in the structure's order.", "The formation energy is relative to ω-Zr (lower in r²SCAN than its usual form) and ferromagnetic fcc Ni.", "Our list of phases has no other structure of this formula, so none was compared."], "values": {"formation_energy_eV_per_atom": -0.411, "energy_above_hull_meV_per_atom": 31, "cohesive_energy_eV_per_atom": 5.35, "band_gap_eV": 0.0, "states_at_fermi_level_per_eV_per_atom": 0.67, "unenhanced_sommerfeld_coefficient_mJ_per_K2_per_mol_of_atoms": 1.59, "density_g_per_cm3": 8.47, "volume_Å3_per_atom": 13.27, "magnetic_order": "none", "dimensions_of_bonding": 3, "is_polar": false, "nearest_neighbours_Å": {"Ni–Ni": 2.36, "Zr–Ni": 2.57}, "neighbours": {"Zr1": "12 Ni at 2.60 to 2.86 Å and 4 Zr at 3.34 to 3.56 Å", "Zr2": "10 Ni at 2.57 to 2.80 Å and 4 Zr at 3.11 to 3.51 Å [2 more Ni at 3.33 to 3.37 Å]", "Zr3": "12 Ni at 2.63 to 2.87 Å and 4 Zr at 3.33 to 3.51 Å", "Zr4": "13 Ni at 2.63 to 3.06 Å and 2 Zr at 3.34 and 3.41 Å", "Ni1": "8 Ni at 2.39 to 2.55 Å and 4 Zr (2 at 2.76 and 2 at 2.79 Å) [icosahedron]", "Ni2": "7 Ni at 2.40 to 2.55 Å and 5 Zr at 2.67 to 2.83 Å [distorted icosahedron]", "Ni3": "7 Ni at 2.39 to 2.51 Å and 5 Zr at 2.71 to 2.94 Å [icosahedron]", "Ni4, Ni8 and Ni9": "8 Ni at 2.36 to 2.86 Å and 4 Zr at 2.59 to 2.82 Å", "Ni5": "7 Ni at 2.40 to 2.88 Å and 5 Zr at 2.62 to 2.73 Å", "Ni6": "7 Ni at 2.46 to 2.97 Å and 5 Zr at 2.57 to 2.66 Å", "Ni7": "8 Ni at 2.40 to 2.97 Å and 4 Zr (3 at 2.61 to 2.67 and 1 at 3.06 Å)", "Ni10": "7 Ni at 2.36 to 2.93 Å and 4 Zr at 2.65 to 2.68 Å", "Ni11": "7 Ni at 2.46 to 2.71 Å and 5 Zr at 2.62 to 2.87 Å"}, "lowest_mixture_of_other_formulas": [{"formula": "ZrNi3", "space_group": "P6_3/mmc", "share_of_atoms": 0.897, "formation_energy_eV_per_atom": -0.441, "structure_is_from": "the Materials Project"}, {"formula": "ZrNi", "space_group": "Cmcm", "share_of_atoms": 0.103, "formation_energy_eV_per_atom": -0.456, "structure_is_from": "the Materials Project"}], "energy_above_that_mixture_meV_per_atom": 31}, "measured": ["Measured: Sommerfeld coefficient 2.5 mJ/(K²·mol of atoms) (Ni21Zr8 type).", "Measured: band gap 0 eV (Ni21Zr8 type, a metal, no gap)."], "structure": {"cell": {"a": 6.401, "b": 8.022, "c": 8.492, "alpha": 75.36, "beta": 68.03, "gamma": 75.18}, "sites": [["Zr", "2i", 0.0694, 0.9052, 0.3145], ["Zr", "2i", 0.2459, 0.5575, 0.608], ["Zr", "2i", 0.2503, 0.4363, 0.034], ["Zr", "2i", 0.4342, 0.9626, 0.7514], ["Ni", "1a", 0, 0, 0], ["Ni", "2i", 0.0972, 0.7597, 0.8479], ["Ni", "2i", 0.0983, 0.2789, 0.8471], ["Ni", "2i", 0.1202, 0.5555, 0.3478], ["Ni", "2i", 0.1359, 0.2137, 0.3431], ["Ni", "2i", 0.2871, 0.8811, 0.5314], ["Ni", "2i", 0.3024, 0.2447, 0.5425], ["Ni", "2i", 0.3166, 0.0989, 0.0352], ["Ni", "2i", 0.3163, 0.7453, 0.0471], ["Ni", "2i", 0.4849, 0.3815, 0.2467], ["Ni", "2i", 0.4851, 0.708, 0.2734]], "relaxed_in": "r²SCAN", "before_relaxation": {"source": "a calculated one from the Materials Project", "space_group": "P-1", "cell": {"a": 6.451, "b": 8.082, "c": 8.567, "alpha": 75.35, "beta": 68.03, "gamma": 75.33}, "sites": [["Zr", "2i", 0.0694, 0.9044, 0.3145], ["Zr", "2i", 0.2474, 0.5597, 0.6073], ["Zr", "2i", 0.2483, 0.4365, 0.0338], ["Zr", "2i", 0.433, 0.9623, 0.7525], ["Ni", "1a", 0, 0, 0], ["Ni", "2i", 0.098, 0.7594, 0.8475], ["Ni", "2i", 0.0992, 0.2798, 0.8458], ["Ni", "2i", 0.1191, 0.5552, 0.3485], ["Ni", "2i", 0.1362, 0.2127, 0.3424], ["Ni", "2i", 0.2867, 0.8854, 0.5298], ["Ni", "2i", 0.3034, 0.2453, 0.5414], ["Ni", "2i", 0.3164, 0.0989, 0.0358], ["Ni", "2i", 0.3176, 0.7438, 0.048], ["Ni", "2i", 0.4847, 0.3827, 0.2443], ["Ni", "2i", 0.4847, 0.7078, 0.2743]]}}, "notes_on_the_results": {"notes": ["The relaxed crystal is itself among the listed phases, one from the Materials Project, and the Materials Project or the COD lists a sample in its space group.", "No lower state came from starting with parallel or opposed spins."]}, "run_times": {"relaxation_and_ground_state": ["The learned potential PET-OMat, first guess at the structure, which DFT may not use (29 atoms): 15 s on 4 vCPUs (AMD EPYC).", "r²SCAN single point, 13 runs: from 17 s (29 atoms, 90 k-points, light settings) to 2.4 min (58 atoms, 48 k-points, spin-polarised, light settings) on 16 vCPUs (AMD EPYC), summing to 14 min.", "r²SCAN relaxation (29 atoms, 120 k-points, 5 steps): 61 s on 16 vCPUs (AMD EPYC).", "r²SCAN single point with band energies (29 atoms, 140 k-points, bands at 314 k-points): 98 s on 16 vCPUs (AMD EPYC).", "Together these used 4.4 vCPU-hours."]}}